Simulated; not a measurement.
{"formula": "BaCrO4", "space_group": "Pnma", "property": "pair of antisites", "of": {"defect": "Ba and Cr on each other's sites", "charge": 0}, "method": {"name": "r²SCAN supercell, relaxed in a fixed cell", "program": "dft", "known_error": "It wasn't checked against measurement; in our tests larger cells changed it by up to 0.52 eV, and may change it by more where the two atoms aren't neighbours or leave their sites."}, "notes": ["Only the neutral defect was calculated, though in a crystal with a gap a charged one may cost less.", "The remaining notes are on the crystal's structure and ground state.", "In a chromate or an alkali metal's vanadate, the gap in r²SCAN can be too wide, as four were by 15 to 23% in our tests."], "caution": "Some of these results are doubtful; see the notes after them.", "structure": {"cell": {"a": 9.104, "b": 5.534, "c": 7.335}, "sites": [["Ba", "4c", 0.1836, 0.25, 0.1558], ["Cr", "4c", 0.058, 0.25, 0.6938], ["O", "4c", 0.1824, 0.25, 0.5335], ["O", "4c", 0.3908, 0.25, 0.8858], ["O", "8d", 0.0815, 0.0092, 0.8222]], "relaxed_in": "r²SCAN", "starting_structure": "a calculated one from the Materials Project"}, "values": {"energy_to_exchange_two_nearby_atoms_eV": null}, "ground_state": {"method": "r²SCAN", "program": "dft", "energy_above_hull_meV_per_atom": 0, "magnetic_order": "none"}, "notes_on_the_results": {"notes": ["Those differ slightly, which adds to the error of any difference between the runs, and can by itself fail a check.", "Its energy isn't settled. One Ba lies 7.0 Å away, about as far as the supercell reaches, yet its bond to one O, which is 6.7 Å from the defect, goes from 3.15 to 3.43 Å. So the distortion may be that of the defect and its copies together, and a lone one's may differ. In a supercell of 96 atoms that repeats every 11.7 Å, the calculation gave 8.71 eV for the exchange of Ba–Cr (4.11 Å). A lone swap's energy in this crystal may be very different, so nothing here counts as a value. A learned potential (PET-OMat) finds the crystal itself ready to distort, which may be its own error, so DFT started from the undistorted crystal. Other minima weren't looked for, and one may be lower."]}, "run_times": {"this_property": ["The learned potential PET-OMat, relaxations of a supercell with an antisite pair (96 atoms, 4 defect positions): 3.1 min on 16 vCPUs (AMD EPYC).", "r²SCAN relaxation in a fixed cell, 9 runs (96 atoms, 4 k-points): from 52 s (10 steps) to 3.3 min (spin-polarised, 14 steps) on 16 vCPUs (AMD EPYC), summing to 21 min.", "r²SCAN single point, 7 runs (96 atoms, spin-polarised): from 39 s (4 k-points) to 2.4 min (16 k-points) on 16 vCPUs (AMD EPYC), summing to 8.2 min.", "r²SCAN single point, 2 runs (24 atoms): 12 s (16 k-points) and 20 s (64 k-points) on 4 vCPUs (AMD EPYC).", "r²SCAN relaxation in a fixed cell (96 atoms, 4 k-points, spin-polarised, 9 steps): 16 min on 16 vCPUs (AMD EPYC).", "r²SCAN single point (96 atoms, 4 k-points, spin-polarised): 2.6 min on 16 vCPUs (AMD EPYC).", "Together these used 14 vCPU-hours.", "Its runs, timed or not, include those on the perfect crystal."]}}